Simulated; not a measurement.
{"formula": "EuMn7O12", "space_group": "Im-3", "property": "orbital make-up of the electronic states", "method": {"name": "r²SCAN+U (U = 1.7 eV on Mn), with Löwdin's projections of the states", "program": "our DFT code", "known_error": "In our tests on eleven compounds of Cr to Ni, VASP's U, which acts on other orbitals than our DFT code's, gave the d states 1 to 9 points more of the valence edge, in one made the lowest empty state another band's, and moved the d states' centre up by up to 0.4 eV and the anion's p down by up to 0.6 in the five where those were compared, while another choice of orbitals often changes a share by 10 to 60% of itself."}, "notes": ["Our DFT code projects the states on free atoms' orbitals, made orthogonal by Löwdin's method, and our own script averages over energy, so counts and shares are approximate.", "A shell's centre is the mean energy of the middle 80% of its filled states, over all its element's atoms, and its marks are the means around their 10% and 90% points. Its count includes its share of the bonds, so a formally empty shell has one too.", "What a shell has below the lowest energy that is counted, as in the 2s bands of N, O and F, is left out, so its count can be short.", "Energies are from the Fermi level, and states are counted down to −12 eV. A shell may have gaps between its marks, so its centre is a mean and needn't be a level. Weight in a distant band can pull a mark far out, and the centre too.", "The U lowers the filled states of the shell that it acts on and raises the empty ones, so these figures depend on its size.", "Densities of states are of both spins, and are converged to about 5%, except beside narrow peaks and in dips. Those at the Fermi level are averaged over about 0.1 eV, so beside a steep edge they take in its tail.", "The rest of the states lies in shells that aren't named, such as most elements' outer s, or in no orbital, as between the atoms. Most metals' empty p shells aren't projected on, so their neighbours' counts and shares take in part of that weight.", "The d shell of Eu is wide enough to take in part of the neighbours' states, so its weight in the filled states and at the Fermi level can be too high.", "These states are calculated without spin–orbit coupling, which would split Eu 4f.", "The remaining notes are on the crystal's structure and ground state.", "r²SCAN puts Eu's filled 4f levels too high, which narrows the gap of a compound of divalent Eu or closes it, and its volume can be 5% too small. It also binds trivalent Eu too weakly, by about 0.6 eV for each Eu atom beyond its usual error, in our test against measurement.", "r²SCAN+U can choose the wrong magnetic order, or give one to a crystal that really has none."], "caution": "The crystal's structure or ground state is in some doubt; see the notes after the results.", "values": {"filled_shells": {"Eu 5d": {"electrons_per_atom": 1.0, "centre_eV": -4.78, "lower_mark_eV": -7.1, "upper_mark_eV": -2.4}, "Eu 4f": {"electrons_per_atom": 6.6, "centre_eV": -0.76, "lower_mark_eV": -1.4, "upper_mark_eV": -0.3}, "Mn 3d": {"electrons_per_atom": 4.9, "centre_eV": -4.73, "lower_mark_eV": -7.0, "upper_mark_eV": -2.0}, "O 2p": {"electrons_per_atom": 5.0, "centre_eV": -4.5, "lower_mark_eV": -6.9, "upper_mark_eV": -2.3}}, "states_at_the_fermi_level_per_eV_per_atom": 0.36, "mean_states_per_eV_per_atom_in_ranges_from_the_fermi_level": {"−1.5 to 0 eV": 0.34, "−0.3 to 0 eV": 0.21, "0 to 0.3 eV": 0.21, "0 to 1.5 eV": 0.22}, "shares_at_the_fermi_level_percent": {"Eu 4f": 61, "Mn 3d": 18, "O 2p": 17, "the rest": 3}, "states_at_the_fermi_level_per_eV_per_atom_of_its_element": {"Eu 5d": 0.012, "Eu 4f": 4.39, "Mn 3d": 0.19, "O 2p": 0.1}}, "structure": {"cell": {"a": 7.443}, "sites": [["Eu", "2a", 0, 0, 0], ["Mn", "6b", 0, 0.5, 0.5], ["Mn", "8c", 0.25, 0.25, 0.25], ["O", "24g", 0, 0.1767, 0.3087]], "relaxed_in": "r²SCAN+U (U = 1.7 eV on Mn)", "starting_structure": "a calculated one from the Open Quantum Materials Database"}, "ground_state": {"method": "r²SCAN+U", "program": "our DFT code", "energy_above_hull_meV_per_atom": 6, "magnetic_order": "ferromagnetic", "kind_of_order_is_decided_in_this_method": false}, "notes_on_the_results": {"notes": ["Within 1.5 eV of the Fermi level the density of states, per eV and atom and averaged over about 0.1 eV, is highest (0.76) at −0.50 eV. It stays above half of that from −0.68 to −0.38 eV. Unaveraged, it is under 0.002, as in a gap or a very light band, from about −1.73 to −1.28 eV.", "The remaining notes are on the crystal's structure and ground state.", "Its Eu has a moment of about 6 μB, which marks it as trivalent, or nearly so. The real trivalent ion has no moment in its ground state, since its orbital moment, which is left out here, cancels its spin. r²SCAN+U also puts its one empty majority-spin 4f level at or just above the Fermi level, which closes any real gap or makes it far too narrow.", "The magnetic order is undecided, since the states that were compared may fill their orbitals differently.", "The electrons with a U may settle in several states, and this is the lowest that a search found in this cell.", "The crystal comes out as a metal with its U, which suits insulators: a U favours moments, and an order of charges or orbitals that would open a gap can be missed."]}, "run_times": {"this_property": ["Our DFT code, r²SCAN+U single point with density of states (20 atoms, 7×7×7 k-mesh, 13×13×13 k-mesh for the density of states, spin-polarised): 2.7 min on 16 vCPUs (AMD EPYC)."]}}